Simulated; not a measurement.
{"formula": "Cs3KAg2F9", "space_group": "P-3m1", "property": "relaxed structure and formation energy", "method": {"name": "r²SCAN", "program": "dft", "known_error": "On oxides and halides in our tests, it missed measured formation enthalpies by 0.07 eV per atom and volumes by 1% on average. Its competing phases and elements may have used any of our builds. Put on one zero, their energies agreed within 0.13 meV per atom in nine of ten, but about one magnetic run in fifty ended in another state."}, "notes": ["A learned potential took the relaxation's first steps, and DFT finished it. No distortion of lower symmetry was looked for, except any that an order of spins or orbitals brings, so the crystal may be unstable against one.", "The hull is built from a list of measured and predicted phases of these elements, in the same method. Most of those were relaxed by a learned potential and then loosely by DFT, which in a few left the potential's cell as it was.", "In our tests the cohesive energies of 22 transition metals missed by 0.4 eV per atom on average, and a compound carries its elements' errors in proportion.", "A label such as Cs1 counts that element's sites, in the structure's order.", "The formation energy is relative to bcc Cs, bcc K, fcc Ag and F₂ molecules.", "Our list of phases has no other structure of this formula, so none was compared.", "Its gap is called direct or indirect in the zone of the magnetic cell, which is twice as large as the crystal's primitive cell and folds its bands.", "r²SCAN can choose the wrong magnetic order, or give one to a crystal that really has none."], "caution": "Some of these results are doubtful; see the notes after them.", "structure": {"cell": {"a": 6.387, "c": 7.901}, "sites": [["Cs", "1a", 0, 0, 0], ["Cs", "2d", "1/3", "2/3", 0.3434], ["K", "1b", 0, 0, 0.5], ["Ag", "2d", "1/3", "2/3", 0.852], ["F", "3e", 0.5, 0, 0], ["F", "6i", 0.1793, 0.8207, 0.6954]], "relaxed_in": "r²SCAN", "before_relaxation": {"source": "a calculated one from the Alexandria database", "space_group": "P-3m1", "cell": {"a": 6.495, "c": 8.034}, "sites": [["Cs", "1a", 0, 0, 0], ["Cs", "2d", "1/3", "2/3", 0.3442], ["K", "1b", 0, 0, 0.5], ["Ag", "2d", "1/3", "2/3", 0.8525], ["F", "3e", 0.5, 0, 0], ["F", "6i", 0.1786, 0.8214, 0.6959]]}}, "values": {"formation_energy_eV_per_atom": -2.256, "energy_above_hull_meV_per_atom": 21, "cohesive_energy_eV_per_atom": 3.36, "band_gap_eV": 0.53, "gap_is_direct": false, "least_direct_gap_eV": 0.56, "density_g_per_cm3": 4.9, "volume_Å3_per_atom": 18.61, "magnetic_order": "antiferromagnetic", "kind_of_order_is_decided_in_this_method": true, "net_moment_μB_per_formula_unit": 0.0, "dimensions_of_bonding": 3, "is_polar": false, "nearest_neighbours_Å": {"Ag–F": 2.11, "K–F": 2.51, "Cs–F": 3.12}, "neighbours": {"Cs1": "12 F (6 at 3.12 and 6 at 3.19 Å) [CsF₁₂ cuboctahedron]", "Cs2": "12 F (6 at 3.21, 3 at 3.26 and 3 at 3.28 Å) [CsF₁₂ cuboctahedron]", "K": "6 F at 2.51 Å [KF₆ octahedron, angles 86 to 94°]", "Ag": "6 F (3 at 2.11 and 3 at 2.18 Å) [AgF₆ octahedron]", "F1": "2 Ag at 2.18 Å (180° apart) and 4 Cs (2 at 3.19 and 2 at 3.28 Å)", "F2": "1 Ag at 2.11 Å, 1 K at 2.51 Å and 4 Cs (1 at 3.12, 2 at 3.21 and 1 at 3.26 Å)"}, "shortest_distances_of_other_pairs_Å": {"Cs–Ag": 3.87, "Cs–K": 3.89}, "lowest_mixture_of_other_formulas": [{"formula": "Cs2KAgF6", "space_group": "Fm-3m", "share_of_atoms": 0.667, "formation_energy_eV_per_atom": -2.373, "structure_is_from": "the Materials Project"}, {"formula": "CsAgF3", "space_group": "I4/mcm", "share_of_atoms": 0.333, "formation_energy_eV_per_atom": -2.085, "structure_is_from": "the Materials Project"}], "energy_above_that_mixture_meV_per_atom": 21}, "notes_on_the_results": {"notes": ["Through its 6 F, Ag shares corners with 3 Ag (Ag–F–Ag 180°). That count leaves out Cs and K.", "In its magnetic order, a distortion strains the crystal by up to 1.9% and shifts atoms by up to 0.05 Å, which is averaged out in the structure that is given. Before that averaging, Ag has 6 F at 2.07 to 2.24 Å.", "Without a U, the gap in r²SCAN of a compound with moments on an open d shell can be several times too narrow."]}, "run_times": {"relaxation_and_ground_state": ["The learned potential PET-MAD, first guess at the structure, which DFT may not use (15 atoms): 15 s on 4 vCPUs (AMD EPYC).", "r²SCAN single point, 7 runs (15 atoms): from 7 s (36 k-points, spin-polarised) to 31 s (135 k-points, spin-polarised, light settings) on 4 vCPUs, summing to 2.2 min.", "r²SCAN single point, 10 runs: from 5 s (15 atoms, 448 k-points) to 39 s (30 atoms, 72 k-points, spin-polarised) on 16 vCPUs, summing to 2.6 min.", "r²SCAN relaxation, 6 runs (spin-polarised): from 15 s to 25 s (both of those: 15 atoms, 144 k-points, 5 steps) on 16 vCPUs, summing to 2.1 min.", "r²SCAN single point with band energies, 3 runs (30 atoms, 72 k-points, spin-polarised): from 15 s (bands at 17 k-points) to 1.8 min (bands at 77 k-points) on 16 vCPUs, summing to 2.6 min.", "Together these used 2.1 vCPU-hours."]}}